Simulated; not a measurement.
{"formula": "Sc2IrPdGa4", "space_group": "Amm2", "property": "plasma frequency and Fermi velocity", "method": {"name": "r²SCAN", "program": "The DFT code and BoltzTraP2 26.3.1", "known_error": "In our tests on 28 metals, its plasma frequencies missed the measured ones by 13% in the median and were mostly too high, most of all in the magnets Fe and FeSn, at 1.7 and 2.6 times the measured."}, "notes": ["BoltzTraP2 interpolated the bands from 684 irreducible k-points. The sums over the Fermi surface are at 300 K, without spin–orbit coupling. The plasma frequency is Drude's, unscreened. All electrons are taken to have one mean free path λ, which isn't calculated. Correlations that make electrons heavier are left out."], "values": {"plasma_frequency_eV": 4.35, "rms_fermi_velocity_1e5_m_per_s": 4.95, "resistivity_times_mean_free_path_1e-16_ohm_m2": 13.6, "lowest_plasma_frequency_eV": 3.72, "highest_plasma_frequency_eV": 5.05, "resistivity_times_mean_free_path_along_best_axis_1e-16_ohm_m2": 10.1, "resistivity_times_mean_free_path_along_worst_axis_1e-16_ohm_m2": 18.5}, "structure": {"cell": {"a": 6.507, "b": 4.216, "c": 9.749}, "sites": [["Sc", "2a", 0, 0, 0], ["Sc", "2b", 0.5, 0, 0.167], ["Ir", "2a", 0, 0, 0.2872], ["Pd", "2b", 0.5, 0, 0.8803], ["Ga", "4c", 0.1999, 0, 0.7129], ["Ga", "4c", 0.3004, 0, 0.4534]], "relaxed_in": "r²SCAN", "starting_structure": "a calculated one from the Open Quantum Materials Database"}, "ground_state": {"method": "r²SCAN", "program": "dft", "energy_above_hull_meV_per_atom": 11, "magnetic_order": "none"}, "notes_on_the_results": {"notes": ["The plasma frequency is 5.05 eV along b, 4.19 along c and 3.72 along a, with a root mean square of 4.35. On their own k-mesh, these sums have 0.49 states per eV and atom at the Fermi level.", "The resistivity times λ is 10.1 × 10⁻¹⁶ Ω m² along b, 14.8 along c and 18.5 along a, with a harmonic mean of 13.6."]}, "run_times": {"this_property": ["r²SCAN single point with band energies (8 atoms, 320 k-points, bands at 108 k-points): 36 s on 4 vCPUs (AMD EPYC).", "r²SCAN single point with band energies, 4 runs (8 atoms, 320 k-points): from 12 s (bands at 264 k-points) to 19 s (bands at 684 k-points) on 16 vCPUs (AMD EPYC), summing to 62 s.", "BoltzTraP2, band interpolation and Boltzmann transport, 3 runs (8 atoms, 6 bands): from 5 s (108 irreducible k-points) to 6 s (684 irreducible k-points) on 4 vCPUs (Intel Xeon), summing to 16 s.", "Together these used 20 vCPU-minutes."]}}